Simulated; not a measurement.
{"formula": "YAu2In", "space_group": "Fm-3m", "property": "optical response and colour of a metal", "method": {"name": "r²SCAN", "program": "dft", "known_error": "In our tests on 21 metals, its reflectance near 633 nm missed the measured one by 4 percentage points in the median, but by 19 to 28 in copper, TiN and AuAl₂, and in an earlier test by 38 in VN."}, "notes": ["The spectrum is that of independent particles, without local fields or spin–orbit coupling. The free electrons' damping isn't calculated, but taken as 0.1 eV. The transitions between bands are smeared by 0.1 eV, and their lifetimes, which would smooth peaks and dips, are left out.", "A reflectance is a flat surface's at normal incidence, and the colour is that of its mirror reflection in daylight. They and ε are means over polarisations. The film is free-standing and has that mean ε, and the sunlight is AM1.5G. The sphere is far smaller than the wavelength, and a value for a range is a mean over photon energy.", "r²SCAN puts the filled d bands of Au too high, so any transitions from them begin too low, in a true metal by some tenths of an eV.", "The lowest plasmon is taken as the first energy at which ε₁ rises through zero with an ε₂ under 2, or under 5 if that zero is sharp. The strongest peak of energy loss can lie far higher. Over 8 eV ε₁ often grazes zero, so the plasmon can be many eV wide, and another zero could have counted. Its energy hasn't been tested against measurement."], "structure": {"cell": {"a": 6.951}, "sites": [["Y", "4a", 0, 0, 0], ["Au", "8c", 0.25, 0.25, 0.25], ["In", "4b", 0.5, 0.5, 0.5]], "relaxed_in": "r²SCAN", "starting_structure": "a measured one from the Crystallography Open Database"}, "values": {"unscreened_plasma_energy_of_free_electrons_eV": 6.39, "lowest_plasmon_eV": 12.13, "interband_onset_eV": null, "reflectance_percent": {"450 nm": 51, "550 nm": 76, "633 nm": 80, "650 nm": 81}, "permittivity_at_633_nm": {"ε1": -18, "ε2": 11}, "interband_ε2": {"0.5 eV": 21, "0.75 eV": 47, "1 eV": 46, "1.25 eV": 39, "1.5 eV": 33, "2 eV": 10, "3 eV": 5.9, "5 eV": 6.4}, "plasmonic_quality_−ε1/ε2_at_633_nm": 1.6, "colour_CIELAB": {"L*": 89, "a*": -4, "b*": 19, "C*": 20}, "sunlight_absorbed_by_an_opaque_piece_percent": 28, "daylight_through_a_10_nm_film_percent": 38, "absorption_of_a_small_sphere_in_water_um2_per_um3": {"400 to 700 nm": 29, "700 to 1350 nm": 2.8}, "mean_interband_ε2_from_800_to_2500_nm": 40}, "ground_state": {"method": "r²SCAN", "program": "dft", "energy_above_hull_meV_per_atom": 0, "magnetic_order": "none"}, "notes_on_the_results": {"notes": ["The mean ε₁ first rises through zero at 3.42 eV, but with an ε₂ of 6.5 that is too damped to count as a plasmon. The lowest zero that is sharp, or has little loss, is the plasmon at 12.13 eV.", "Up to 8 eV, the mean ε₂ of the transitions between bands has local peaks of 48 at 0.9 eV and 11 at 4.2 eV. It is already over 1 at 0.3 eV, the lowest energy that is looked at, so no onset is given. A clear window, in which it stays under 1 just above the plasmon, is looked for only where the plasmon lies under 5 eV.", "Between 0.5 and 5 eV, a small sphere of it in water absorbs with its most prominent peak at 2.89 eV, where its cross-section for each volume is 50 μm² per μm³ and ε is −2.7 + 6.0i. By 5 eV that cross-section has risen further, to 76. The sphere's plasmon needs ε₁ near −3.5 and a small ε₂."]}, "run_times": {"this_property": ["r²SCAN single point with independent-particle optics (4 atoms, 9×9×9 k-mesh, 30 empty bands): 85 s on 4 vCPUs (Intel Xeon)."]}}